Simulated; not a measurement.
{"formula": "AgCuNi2F8", "space_group": "Cmmm", "property": "surface energy and work function", "of": {"face": "(0 1 0)", "termination": "F, with F at 0.09 Å and AgCuNi2F4 at 1.29 Å beneath it as cut"}, "method": {"name": "r²SCAN on a slab", "program": "dft", "known_error": "In our r²SCAN tests on four faces of Fe and Ni, work functions were 0.25 to 1.0 eV too low, and Fe's mean surface energy matched measurement; other magnets' are untested."}, "notes": ["The slab was started in the crystal's magnetic order, and no other was tried at the face.", "The surface stress is rough: in our test on one face of a metal, it went from 0.8 to 1.9 N/m with the mesh and the thickness.", "The moments are sizes, for each element's outermost atoms, however deep those lie. Each is within a sphere whose radius is about 0.4 of its atom's shortest bond, so a change in that bond at the face changes the value by that alone.", "The cut breaks 4.7 Ag–F (2.18 Å) and 4.7 Cu–F (2.10 Å) bonds per nm², for the two new faces together.", "The slab's atoms weren't shaken in DFT, so any distortion that orders the orbitals at the face may have been missed. In our tests with a U on six faces whose ions have a choice of orbitals, shaking lowered two surface energies, by 12 and 23%.", "The slab is bare and stoichiometric. A learned potential (PET-OMat) chose its cut and starting positions, from which r²SCAN relaxed it. A reconstruction may have been missed, and no other thickness was tried.", "The remaining notes are on the crystal's structure and ground state.", "Without a U, r²SCAN can turn an insulating oxide or halide with moments into a metal.", "r²SCAN can give a metal moments that are too large, or that the real one lacks, and can choose the wrong order."], "caution": "Some of these results are doubtful; see the notes after them.", "values": {"surface_energy_J_per_m2": 0.34, "work_function_eV": 7.47, "tensile_surface_stress_averaged_over_directions_N_per_m": 1.3, "outer_atoms_move_out_from_slab_middle_A": {"F": -0.05}, "moment_within_spheres_of_topmost_atoms_μB": {"Ag": 0.25, "Cu": 0.74, "Ni": 1.71}, "their_moment_within_spheres_in_the_crystal_μB": {"Ag": 0.37, "Cu": 0.89, "Ni": 1.64}}, "structure": {"cell": {"a": 6.631, "b": 6.781, "c": 6.378}, "sites": [["Ag", "2a", 0, 0, 0], ["Cu", "2d", 0, 0, 0.5], ["Ni", "4l", 0, 0.5, 0.2597], ["F", "4i", 0, 0.322, 0], ["F", "4j", 0, 0.3091, 0.5], ["F", "8o", 0.2049, 0, 0.2861]], "relaxed_in": "r²SCAN", "starting_structure": "a calculated one from the Alexandria database", "slab": {"atoms": 48, "thickness_A": 13.6, "surface_cell": {"a": 6.38, "b": 6.63, "gamma": 90.0}}}, "ground_state": {"method": "r²SCAN", "program": "dft", "energy_above_hull_meV_per_atom": 38, "magnetic_order": "ferrimagnetic"}, "notes_on_the_results": {"notes": ["The atoms of so soft a crystal can stay where the learned potential left them, with forces under the limit, so the outer atoms' moves are unsure.", "In r²SCAN+U (U = 2.4 eV on Ni) the crystal is a metal. Here it's relaxed and cut without the U, which our slabs keep only for closed shells, or for magnets with a clear gap. The slab's d or f electrons may still have settled in other orbitals than the crystal's, which isn't checked directly.", "The remaining notes are on the crystal's structure and ground state.", "The ground state's Fermi level lies about 0.3 eV below a gap of about 0.3 eV, with 1 hole between them for every 12 atoms."]}, "run_times": {"this_property": ["The learned potential PET-OMat, first guess at the structure, which DFT may not use (12 atoms): 10 s on 4 vCPUs (AMD EPYC).", "The learned potential PET-OMat, screening and relaxations of candidate slabs, 3 runs (at most 96 atoms): from 2.5 min (1 face) to 6.0 min (13 faces) on 16 vCPUs (AMD EPYC), summing to 11 min.", "r²SCAN relaxation in a fixed cell, 4 runs (spin-polarised, cell with vacuum, 5 steps): from 1.8 min (48 atoms, 36 k-points) to 5.8 min (72 atoms, 24 k-points) on 16 vCPUs (Intel Xeon), summing to 13 min.", "r²SCAN single point, 8 runs (spin-polarised): from 97 s (12 atoms, 1,620 k-points) to 6.0 min (48 atoms, 72 k-points, cell with vacuum) on 16 vCPUs (Intel Xeon), summing to 28 min.", "Together these used 14 vCPU-hours.", "These runs were for 4 cuts of its faces together."]}}